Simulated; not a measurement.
{"formula": "Rb2Pb2S3", "space_group": "C2/c", "property": "relaxed structure and formation energy", "method": {"name": "r²SCAN+rVV10", "program": "dft"}, "notes": ["A learned potential took the relaxation's first steps, and DFT finished it. No distortion of lower symmetry was looked for, except any that an order of spins or orbitals brings, so the crystal may be unstable against one.", "The values with spin–orbit coupling rest on a further run, with no atom moved. All the others leave it out. In our tests on four compounds of Pb, formation energies lay 0.12 eV per atom below measured enthalpies on average without the coupling, and 0.03 below with it.", "The hull is built from a list of measured and predicted phases of these elements, in the same method. Most of those were relaxed by a learned potential and then loosely by DFT, which in a few left the potential's cell as it was.", "Without spin–orbit coupling, which lowers free atoms of Tl, Pb, Bi and Po, the cohesive energy is too high.", "A label such as S1 counts that element's sites, in the structure's order.", "The formation energy is relative to bcc Rb, fcc Pb and orthorhombic S₈.", "Our list of phases has no other structure of this formula, so none was compared."], "caution": "Some of these results are doubtful; see the notes after them.", "structure": {"cell": {"a": 11.861, "b": 10.932, "c": 7.557, "beta": 114.23}, "sites": [["Rb", "8f", 0.0874, 0.1856, 0.0363], ["Pb", "8f", 0.1618, 0.4204, 0.4801], ["S", "4e", 0, 0.5808, 0.25], ["S", "8f", 0.2041, 0.0767, 0.7515]], "relaxed_in": "r²SCAN+rVV10", "before_relaxation": {"source": "a calculated one from the Open Quantum Materials Database", "space_group": "C2/c", "cell": {"a": 12.238, "b": 11.113, "c": 7.693, "beta": 114.22}, "sites": [["Rb", "8f", 0.0923, 0.1821, 0.0296], ["Pb", "8f", 0.1583, 0.4256, 0.4851], ["S", "4e", 0, 0.5844, 0.25], ["S", "8f", 0.2087, 0.0791, 0.7446]]}}, "values": {"formation_energy_eV_per_atom": -0.96, "energy_above_hull_meV_per_atom": 0, "cohesive_energy_eV_per_atom": 3.4, "band_gap_eV": 1.91, "gap_is_direct": false, "least_direct_gap_eV": 2.22, "density_g_per_cm3": 5.07, "volume_Å3_per_atom": 31.91, "magnetic_order": "none", "formation_energy_with_spin_orbit_eV_per_atom": -0.915, "band_gap_with_spin_orbit_eV": 1.84, "least_direct_gap_with_spin_orbit_eV": 2.13, "dimensions_of_bonding": 3, "is_polar": false, "nearest_neighbours_Å": {"Pb–S": 2.63, "Rb–S": 3.23}, "neighbours": {"Rb": "5 S at 3.23 to 3.49 Å", "Pb": "4 S (3 at 2.63 to 2.81 and 1 at 3.32 Å) [PbS₄, with angles of 81 to 179°]", "S1": "4 Pb (2 at 2.65 and 2 at 3.32 Å, the nearest two 97° apart) and 2 Rb at 3.23 Å", "S2": "2 Pb at 2.63 and 2.81 Å (100° apart) and 4 Rb at 3.23 to 3.49 Å"}, "shortest_distances_of_other_pairs_Å": {"Rb–Pb": 3.82, "Rb–Rb": 3.96, "Pb–Pb": 3.98}, "lowest_mixture_of_other_formulas": [{"formula": "Rb4PbS3", "space_group": "Pbca", "share_of_atoms": 0.571, "formation_energy_eV_per_atom": -1.15, "structure_is_by_analogy": true}, {"formula": "PbS", "space_group": "Fm-3m", "share_of_atoms": 0.429, "formation_energy_eV_per_atom": -0.671, "structure_is_from": "the Materials Project"}], "energy_above_that_mixture_meV_per_atom": -15}, "notes_on_the_results": {"notes": ["Through its 4 S, Pb shares edges with 3 Pb, and corners with 2 Pb (Pb–S–Pb 97 to 180°). That count leaves out Rb.", "The relaxed crystal is itself among the listed phases, one from OQMD.", "No moments survive from a start with parallel spins.", "The band gap is indirect, from Γ to the zone-boundary point k = (0, 1, 0). The least direct gap lies at a point near k = (0, 0.87, 0). Here k is in the reciprocal axes of the conventional cell.", "Spin–orbit coupling narrows the gap in r²SCAN+rVV10 little, if at all. In our tests on such compounds of Pb, Bi or Po, that gap was typically 20 to 30% narrower than HSE06's, which may itself be too wide."], "on_the_method": {"known_error": "On compounds with a large volume per atom in our tests, it missed measured formation enthalpies by 0.06 eV per atom and volumes by 1.7% on average. Its competing phases and elements may have used any of our builds. Put on one zero, their energies agreed within 0.13 meV per atom in nine of ten, but about one magnetic run in fifty ended in another state."}}, "run_times": {"relaxation_and_ground_state": ["The learned potential PET-MAD, first guess at the structure, which DFT may not use (14 atoms): 14 s on 4 vCPUs (Intel Xeon).", "r²SCAN+rVV10 single point, 2 runs (14 atoms): 8 s (18 k-points) and 12 s (24 k-points, spin-polarised) on 4 vCPUs (AMD EPYC).", "r²SCAN+rVV10 single point (14 atoms, 100 k-points): 12 s on 16 vCPUs (Intel Xeon).", "r²SCAN+rVV10 relaxation (14 atoms, 24 k-points, 7 steps): 9 s on 16 vCPUs (AMD EPYC).", "r²SCAN+rVV10 single point with band energies (14 atoms, 24 k-points, bands at 68 k-points): 9 s on 16 vCPUs (AMD EPYC).", "r²SCAN+rVV10 single point with band energies, 2 runs (14 atoms, 24 k-points): 9 s (bands at 8 k-points) and 22 s (bands at 10 k-points) on 4 vCPUs.", "r²SCAN+rVV10+SOC single point with band energies (14 atoms, 18 k-points, bands at 13 k-points): 9 s on 16 vCPUs (AMD EPYC).", "Together these used 15 vCPU-minutes."]}}